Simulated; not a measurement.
{"material": "amorphous Ba₀.₆Ti₀.₄O₁.₄ on GaN", "family": "amorphous insulators on GaN and silicon carbide", "design": {"channel": "GaN", "host": "Ba", "guest": "Ti", "share": 0.4, "nitrogen": 0}, "what": "one cell of amorphous Ba₀.₆Ti₀.₄O₁.₄", "formula": "Ba24Ti16O56", "method": "Quenched from the melt with the learned potential PET-MAD, which also gave the vibrations, and relaxed with its cell in r²SCAN (our DFT code). The gap with vibrations is from one snapshot, so its difference from the gap at rest is noisy. A gap is at Γ. It passes over one filled level for every 20 anions, and up to as many empty ones that are spread over fewer than ten atoms. The optical permittivity is from r²SCAN in VASP.", "check_against_measurements": {"summary": "Barriers for holes were compared with 18 photoemission values from three groups, mostly of simple oxides on GaN. A change of insulator within one group's values was 0.63 eV off, against 1.03 eV for predicting no change, but among the metal oxides alone it was hardly better than predicting no change. Barriers for electrons failed the same check (1.6 eV off, no better than no change), and oxynitrides, the interface's own dipole and the other properties are unchecked.", "properties": {"barrier for holes": {"bar": "missed, with an error in a change of 0.63 eV, where 0.5 was allowed and predicting no change gives 1.03", "least_change_taken_as_resolved": "0.65 eV"}}, "failed": {"barrier for electrons": "an error in a change of 1.63 eV, against a bar of 0.50 and 1.60 for predicting no change"}}, "known_limit": "Against 12 measured cases on GaN and SiC, ten of this method's conduction edges were within about 0.8 eV, as often high as low. MgO's was about 3 eV too low, and that of an oxide of Al and Ti 1.5 eV too high. So a change in the barrier for electrons between insulators was no better than predicting none.", "caveats": ["By our own rule, a cell is partly crystallised if its cations' strongest Bragg peak is over half a perfect crystal's. Glassy ones have 0.15 to 0.4 of it, and some lie between.", "The hybrid's gaps of these glasses can miss those of real films by about 2 eV either way. Silica's is 9.9 eV against a measured 8.9 (Afanas'ev and Stesmans, 2000), and MgO's barriers on GaN are 2.3 eV for holes and 0.1 for electrons, against a measured 1.2 and 2.8 (Supardan and colleagues, 2019)."], "quench_ps": 13.8, "partly_crystallised": false, "density_g_cm3": 4.576, "optical_permittivity_zz": 3.452, "gap_ev": {"r2scan": 3.502, "hse06": 4.544, "dielectric_dependent_pbe0": 5.62, "dielectric_dependent_pbe0_with_vibrations": 5.444}, "cations": {"Ba": {"anions_around": 6.042, "median_bond_angstrom": 2.723}, "Ti": {"anions_around": 4.562, "median_bond_angstrom": 1.845}}, "largest_force_left_ev_angstrom": 0.049, "structure_from_learned_potential": {"lattice_angstrom": [[12.143, 0.0, 0.0], [0.0, 12.143, 0.0], [0.0, 0.0, 12.143]], "sites_fractional": [["Ti", 0.0038, 0.9227, 0.9928], ["Ba", 0.3103, 0.8048, 0.4564], ["O", 0.2829, 0.1381, 0.4753], ["Ba", 0.9441, 0.14, 0.7109], ["O", 0.4309, 0.8521, 0.8235], ["O", 0.5247, 0.3549, 0.0915], ["O", 0.1753, 0.4599, 0.8435], ["Ba", 0.9123, 0.284, 0.0625], ["O", 0.879, 0.8628, 0.9249], ["Ti", 0.6654, 0.1535, 0.8252], ["O", 0.7426, 0.2428, 0.7409], ["O", 0.7154, 0.3948, 0.9727], ["Ba", 0.6065, 0.4179, 0.7368], ["Ti", 0.5015, 0.8384, 0.2521], ["O", 0.0694, 0.0012, 0.8819], ["O", 0.4788, 0.7294, 0.3502], ["O", 0.8506, 0.912, 0.6366], ["O", 0.2332, 0.2676, 0.7278], ["O", 0.5478, 0.2637, 0.6025], ["Ti", 0.1562, 0.0613, 0.4702], ["Ba", 0.7955, 0.7485, 0.1571], ["O", 0.4407, 0.8111, 0.116], ["Ba", 0.2142, 0.896, 0.7684], ["O", 0.2806, 0.3428, 0.2935], ["Ba", 0.6691, 0.4339, 0.3297], ["O", 0.5783, 0.5624, 0.1703], ["Ti", 0.9955, 0.0179, 0.2223], ["O", 0.7951, 0.5458, 0.7796], ["O", 0.9346, 0.5002, 0.9833], ["Ti", 0.6605, 0.2159, 0.5216], ["Ba", 0.9073, 0.7399, 0.756], ["Ti", 0.8014, 0.5135, 0.9258], ["Ti", 0.1942, 0.3503, 0.1721], ["Ba", 0.3604, 0.3638, 0.9319], ["O", 0.7686, 0.319, 0.4955], ["O", 0.3969, 0.9386, 0.6119], ["O", 0.5523, 0.1285, 0.1298], ["Ba", 0.8823, 0.4827, 0.5905], ["O", 0.2487, 0.4668, 0.0978], ["O", 0.0464, 0.1463, 0.5182], ["O", 0.0645, 0.8057, 0.055], ["Ba", 0.1159, 0.6031, 0.9849], ["Ba", 0.7186, 0.0643, 0.2662], ["Ba", 0.0351, 0.5864, 0.3412], ["O", 0.4098, 0.9452, 0.3014], ["O", 0.0099, 0.3524, 0.7024], ["O", 0.9123, 0.9074, 0.2737], ["Ba", 0.6675, 0.7207, 0.4525], ["O", 0.0661, 0.4454, 0.4789], ["O", 0.5472, 0.2269, 0.8924], ["O", 0.9906, 0.6757, 0.5642], ["O", 0.0518, 0.3752, 0.2079], ["O", 0.4323, 0.7167, 0.6253], ["Ti", 0.1199, 0.3311, 0.7966], ["Ba", 0.2434, 0.3517, 0.5133], ["Ti", 0.597, 0.4847, 0.047], ["O", 0.8083, 0.5962, 0.3506], ["O", 0.2161, 0.2278, 0.0771], ["O", 0.7264, 0.2709, 0.1683], ["O", 0.726, 0.1372, 0.9743], ["O", 0.5783, 0.5378, 0.5239], ["Ba", 0.9715, 0.8596, 0.476], ["Ti", 0.6251, 0.2393, 0.065], ["Ba", 0.1637, 0.5834, 0.6602], ["Ba", 0.2338, 0.8685, 0.1747], ["Ti", 0.7174, 0.9716, 0.6661], ["O", 0.1135, 0.7211, 0.8007], ["O", 0.1144, 0.0092, 0.3277], ["O", 0.9253, 0.1405, 0.2485], ["O", 0.6344, 0.8438, 0.6482], ["O", 0.6504, 0.8578, 0.2677], ["O", 0.068, 0.2254, 0.9023], ["O", 0.8893, 0.0051, 0.072], ["O", 0.6694, 0.9039, 0.0078], ["O", 0.5046, 0.522, 0.9387], ["Ba", 0.9601, 0.2863, 0.391], ["Ba", 0.4747, 0.0136, 0.9711], ["Ba", 0.3665, 0.5628, 0.2601], ["Ti", 0.157, 0.1212, 0.9762], ["O", 0.2799, 0.0768, 0.9123], ["O", 0.1541, 0.9396, 0.5571], ["O", 0.7183, 0.6121, 0.0015], ["O", 0.0965, 0.0287, 0.0923], ["O", 0.6014, 0.2018, 0.3869], ["O", 0.4035, 0.4782, 0.6817], ["Ba", 0.4108, 0.1642, 0.2971], ["Ba", 0.5399, 0.7278, 0.9536], ["O", 0.2058, 0.7082, 0.2915], ["Ba", 0.3972, 0.141, 0.6733], ["Ti", 0.7807, 0.9814, 0.9606], ["Ti", 0.4396, 0.5689, 0.5741], ["Ti", 0.4823, 0.8493, 0.6845], ["O", 0.7786, 0.025, 0.8074], ["O", 0.7148, 0.0713, 0.5529], ["O", 0.3265, 0.5601, 0.4783], ["O", 0.5822, 0.0429, 0.7524]]}, "structure_after_r2scan": {"lattice_angstrom": [[12.331, -0.281, 0.236], [-0.281, 12.208, 0.285], [0.236, 0.285, 11.968]], "sites_fractional": [["Ti", 0.0046, 0.9185, 0.9914], ["Ba", 0.3057, 0.8093, 0.4699], ["O", 0.2872, 0.1377, 0.4692], ["Ba", 0.976, 0.1115, 0.7127], ["O", 0.4405, 0.836, 0.8303], ["O", 0.5216, 0.3396, 0.0931], ["O", 0.176, 0.4525, 0.8456], ["Ba", 0.9115, 0.2808, 0.0504], ["O", 0.8841, 0.8683, 0.9167], ["Ti", 0.6847, 0.1611, 0.8195], ["O", 0.7679, 0.2587, 0.7391], ["O", 0.7092, 0.3938, 0.9723], ["Ba", 0.6124, 0.4218, 0.746], ["Ti", 0.4886, 0.8496, 0.254], ["O", 0.0809, 0.9981, 0.8788], ["O", 0.462, 0.735, 0.3527], ["O", 0.8541, 0.9251, 0.6291], ["O", 0.2531, 0.262, 0.74], ["O", 0.566, 0.2674, 0.6149], ["Ti", 0.1573, 0.0653, 0.466], ["Ba", 0.7921, 0.7618, 0.1622], ["O", 0.4305, 0.8195, 0.1185], ["Ba", 0.2238, 0.8874, 0.7789], ["O", 0.2659, 0.3421, 0.292], ["Ba", 0.6641, 0.4521, 0.3317], ["O", 0.5475, 0.5527, 0.1711], ["Ti", 0.9883, 0.0183, 0.2215], ["O", 0.7915, 0.5535, 0.786], ["O", 0.9297, 0.4963, 0.9795], ["Ti", 0.6629, 0.2239, 0.5149], ["Ba", 0.9081, 0.7404, 0.751], ["Ti", 0.7965, 0.5168, 0.9348], ["Ti", 0.1935, 0.3519, 0.1638], ["Ba", 0.3635, 0.3716, 0.9201], ["O", 0.7696, 0.3308, 0.477], ["O", 0.3977, 0.933, 0.6236], ["O", 0.5568, 0.1182, 0.1274], ["Ba", 0.8843, 0.4441, 0.6169], ["O", 0.2543, 0.4737, 0.0918], ["O", 0.0633, 0.1624, 0.5117], ["O", 0.0611, 0.7999, 0.0533], ["Ba", 0.1123, 0.5962, 0.9823], ["Ba", 0.7116, 0.0713, 0.2758], ["Ba", 0.0108, 0.5979, 0.3474], ["O", 0.3967, 0.9493, 0.3061], ["O", 0.0425, 0.3387, 0.6911], ["O", 0.9031, 0.9085, 0.2838], ["Ba", 0.6524, 0.732, 0.4528], ["O", 0.0465, 0.4429, 0.4691], ["O", 0.5675, 0.2261, 0.8916], ["O", 0.9769, 0.662, 0.5639], ["O", 0.0514, 0.3728, 0.1904], ["O", 0.4443, 0.7143, 0.6198], ["Ti", 0.1347, 0.3201, 0.7996], ["Ba", 0.216, 0.3398, 0.5138], ["Ti", 0.5892, 0.4772, 0.0534], ["O", 0.7899, 0.6279, 0.3319], ["O", 0.2206, 0.2306, 0.0711], ["O", 0.7258, 0.2673, 0.1632], ["O", 0.7385, 0.136, 0.9711], ["O", 0.5669, 0.5371, 0.5158], ["Ba", 0.9764, 0.8536, 0.4734], ["Ti", 0.6286, 0.2365, 0.0594], ["Ba", 0.1465, 0.5736, 0.6506], ["Ba", 0.2261, 0.8713, 0.1789], ["Ti", 0.7224, 0.9825, 0.6585], ["O", 0.1125, 0.7137, 0.7908], ["O", 0.104, 0.0117, 0.3293], ["O", 0.9218, 0.1393, 0.2385], ["O", 0.6362, 0.8553, 0.6437], ["O", 0.6359, 0.869, 0.2669], ["O", 0.0715, 0.2135, 0.9047], ["O", 0.8919, 0.9957, 0.0719], ["O", 0.6735, 0.9015, 0.0], ["O", 0.5152, 0.5187, 0.9361], ["Ba", 0.9563, 0.2833, 0.3776], ["Ba", 0.4859, 0.0104, 0.9631], ["Ba", 0.3478, 0.569, 0.2724], ["Ti", 0.1663, 0.1168, 0.98], ["O", 0.2877, 0.0631, 0.9273], ["O", 0.1446, 0.9507, 0.5687], ["O", 0.7175, 0.6053, 0.0216], ["O", 0.0967, 0.0229, 0.0937], ["O", 0.5891, 0.2119, 0.3899], ["O", 0.417, 0.4778, 0.7054], ["Ba", 0.4103, 0.1761, 0.2805], ["Ba", 0.5429, 0.723, 0.9747], ["O", 0.1884, 0.7191, 0.3173], ["Ba", 0.4072, 0.1404, 0.6617], ["Ti", 0.7873, 0.9833, 0.9558], ["Ti", 0.4366, 0.5632, 0.5834], ["Ti", 0.4867, 0.8423, 0.6866], ["O", 0.7877, 0.0325, 0.7998], ["O", 0.7208, 0.0819, 0.537], ["O", 0.3175, 0.5481, 0.4994], ["O", 0.5986, 0.0532, 0.7461]]}, "run_times": ["r²SCAN and HSE06 on the channel's crystal in our DFT code (4 atoms): 11 s on 16 vCPUs (Intel Xeon).", "melt, quench and vibrations of the glass with PET-MAD, 6 runs (96 atoms): 1,860 to 1,978 s each on 4 vCPUs (AMD EPYC).", "r²SCAN relaxation of the glass in our DFT code, 6 runs (96 atoms): 281 to 970 s each on 16 vCPUs (AMD EPYC, Intel Xeon).", "levels of the glass in our DFT code, once with HSE06 and twice with dielectric-dependent PBE0, 6 runs (96 atoms): 340 to 769 s each on 16 vCPUs (AMD EPYC, Intel Xeon).", "melt and quench of the insulator on the channel with PET-MAD, 10 runs (278 atoms): 616 to 1,080 s each on 16 vCPUs (AMD EPYC, Intel Xeon).", "r²SCAN relaxation of the stack in our DFT code, 10 runs (368 atoms): 624 to 1,357 s each on 16 vCPUs (Intel Xeon)."]}